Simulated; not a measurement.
{"formula": "Mg5Ag4Zn2", "space_group": "P-1", "property": "Bader charges", "method": {"name": "r²SCAN, with Bader's analysis of the density", "program": "our DFT code", "known_error": "In our tests on over 100 crystals, our DFT code's and VASP's mean charges of an element differed by 0.01 e in the median, and by about 0.3 e at most, in perchlorates, where our DFT code's match a calculation with all the electrons."}, "notes": ["Sites are numbered by element in the order of the structure's list, and are given only where an element's atoms differ by 0.05 e or more.", "A Bader charge is not an oxidation state: in a salt it's usually smaller, and in an alloy it also counts how the atoms share the space.", "Our own script averages the atoms' charges, and gives any maximum of the density on a bond between two like atoms of a non-metal or metalloid to those atoms.", "Electrons between the atoms, as in an electride, count as an atom's unless the density has a maximum there.", "The remaining notes are on the crystal's structure and ground state.", "The crystal's structure is within 0.1 Å of space group C2/m."], "values": {"mean_charges_e": {"Mg": 1.5, "Ag": -1.55, "Zn": -0.65}, "charges_of_unlike_sites_e": {"Mg1": 1.48, "Mg2": 1.47, "Mg3": 1.53, "Ag1": -1.63, "Ag2": -1.47}, "mean_basin_volumes_Å3": {"Mg": 6.8, "Ag": 29.6, "Zn": 21.3}}, "structure": {"cell": {"a": 4.631, "b": 5.45, "c": 8.543, "alpha": 85.92, "beta": 89.86, "gamma": 65.24}, "sites": [["Mg", "1a", 0, 0, 0], ["Mg", "2i", 0.2865, 0.4284, 0.8946], ["Mg", "2i", 0.3561, 0.288, 0.5406], ["Ag", "2i", 0.1668, 0.6654, 0.2753], ["Ag", "2i", 0.4397, 0.1219, 0.1974], ["Zn", "2i", 0.0801, 0.8392, 0.6333]], "relaxed_in": "r²SCAN", "starting_structure": "a calculated one from the Alexandria database"}, "ground_state": {"method": "r²SCAN", "program": "our DFT code", "energy_above_hull_meV_per_atom": 71, "magnetic_order": "none"}, "repeats": [{"of": "Bader's analysis", "report": ["The program critic2 divided VASP's r²SCAN density of our DFT code's structure among the atoms by Bader's method.", "Bader charges, in e, as each element's mean: Mg +1.45, Ag −1.49 and Zn −0.62.", "Where an element's atoms differ, their charges by site are: Mg1 +1.42, Mg2 +1.41, Mg3 +1.49, Ag1 −1.57 and Ag2 −1.42."]}], "run_times": {"this_property": ["Our DFT code, r²SCAN single point with Bader charges (11 atoms, 486 k-points): 26 s on 16 vCPUs (AMD EPYC)."]}}